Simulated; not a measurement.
{"formula": "Na2LiBiMg2O6", "space_group": "C2/m", "property": "Bader charges", "method": {"name": "r²SCAN, with Bader's analysis of the density", "program": "our DFT code", "known_error": "In our tests on over 100 crystals, our DFT code's and VASP's mean charges of an element differed by 0.01 e in the median, and by about 0.3 e at most, in perchlorates, where our DFT code's match a calculation with all the electrons."}, "notes": ["A Bader charge is not an oxidation state: in a salt it's usually smaller, and in an alloy it also counts how the atoms share the space.", "Our own script averages the atoms' charges, and gives any maximum of the density on a bond between two like atoms of a non-metal or metalloid to those atoms.", "The values leave out spin–orbit coupling.", "The remaining notes are on the crystal's structure and ground state.", "The gap in r²SCAN is typically 20 to 30% too narrow, by our tests."], "structure": {"cell": {"a": 5.382, "b": 9.364, "c": 5.577, "beta": 109.24}, "sites": [["Na", "4g", 0, 0.3278, 0], ["Li", "2a", 0, 0, 0], ["Bi", "2d", 0, 0.5, 0.5], ["Mg", "4h", 0, 0.1648, 0.5], ["O", "4i", 0.2397, 0, 0.7154], ["O", "8j", 0.2431, 0.3375, 0.7155]], "relaxed_in": "r²SCAN", "starting_structure": "a calculated one from the Open Quantum Materials Database"}, "values": {"mean_charges_e": {"Na": 0.86, "Li": 0.91, "Bi": 2.51, "Mg": 1.75, "O": -1.44}, "mean_basin_volumes_Å3": {"Na": 7.4, "Li": 3.6, "Bi": 12.4, "Mg": 4.7, "O": 15.4}}, "ground_state": {"method": "r²SCAN", "program": "our DFT code", "energy_above_hull_meV_per_atom": 13, "magnetic_order": "none"}, "run_times": {"this_property": ["Our DFT code, r²SCAN single point with Bader charges (12 atoms, 288 k-points): 34 s on 4 vCPUs (Intel Xeon)."]}}